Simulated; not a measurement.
{"formula": "Zn4MnSe5", "space_group": "P3m1", "property": "magnetic ground state among collinear orders", "method": {"name": "r²SCAN", "program": "dft", "known_error": "On insulators without a U in our tests, it told rightly whether a magnet has a net moment or is an antiferromagnet in 124 of 135, missed measured ordered moments by 0.4 μB on average, and gave an order to 9 of 22 that really have none. Its competing phases and elements may have used any of our builds. Put on one zero, their energies agreed within 0.13 meV per atom in nine of ten, but about one magnetic run in fifty ended in another state."}, "notes": ["The moments are spins alone, and a site's is that within a sphere whose radius is about 0.4 of its atom's shortest bond.", "A label such as Mn1 counts that element's sites, in the structure's order."], "caution": "Some of these results are doubtful; see the notes after them.", "structure": {"cell": {"a": 4.018, "c": 33.198}, "sites": [["Zn", "1a", 0, 0, 0], ["Zn", "1a", 0, 0, 0.1973], ["Zn", "1a", 0, 0, 0.3947], ["Zn", "1a", 0, 0, 0.5921], ["Zn", "1a", 0, 0, 0.7961], ["Zn", "1b", "1/3", "2/3", 0.0986], ["Zn", "1b", "1/3", "2/3", 0.296], ["Zn", "1b", "1/3", "2/3", 0.4935], ["Mn", "1b", "1/3", "2/3", 0.6936], ["Mn", "1b", "1/3", "2/3", 0.8975], ["Se", "1a", 0, 0, 0.1232], ["Se", "1a", 0, 0, 0.3206], ["Se", "1a", 0, 0, 0.518], ["Se", "1a", 0, 0, 0.7221], ["Se", "1a", 0, 0, 0.926], ["Se", "1b", "1/3", "2/3", 0.0245], ["Se", "1b", "1/3", "2/3", 0.2219], ["Se", "1b", "1/3", "2/3", 0.4193], ["Se", "1b", "1/3", "2/3", 0.6172], ["Se", "1b", "1/3", "2/3", 0.8211]], "relaxed_in": "r²SCAN", "starting_structure": "a calculated one from the Alexandria database"}, "values": {"magnetic_order": "antiferromagnetic", "kind_of_order_is_decided_in_this_method": true, "net_moment_μB_per_formula_unit": 0.0, "site_moments_μB": {"Mn1": [4.22, -4.22], "Mn2": [4.22, -4.22]}, "list_of_orders": [{"order": "the ground state's order (spins opposed in 2/3 of the Mn1–Mn1 pairs at 4.03 Å, 2/3 of the Mn2–Mn2 pairs at 4.03 Å, none of the Mn1–Mn2 pairs at 6.79 Å and none at 26.42 Å)", "energy_meV_per_magnetic_atom": -97}, {"order": "spins opposed in 2/3 of the Mn1–Mn1 pairs at 4.03 Å, 2/3 of the Mn2–Mn2 pairs at 4.03 Å, none of the Mn1–Mn2 pairs at 6.79 Å and all at 26.42 Å", "energy_meV_per_magnetic_atom": -97}, {"order": "spins opposed in 2/3 of the Mn1–Mn1 pairs at 4.03 Å, 2/3 of the Mn2–Mn2 pairs at 4.03 Å, all of the Mn1–Mn2 pairs at 6.79 Å and all at 26.42 Å", "energy_meV_per_magnetic_atom": -96}, {"order": "parallel spins", "energy_meV_per_magnetic_atom": 0}]}, "ground_state": {"method": "r²SCAN", "program": "dft", "energy_above_hull_meV_per_atom": 9}, "notes_on_the_results": {"notes": ["By their coarse meshes of k-points, the list's energies can be several meV off.", "Spins are opposed in 2/3 of the Mn1–Mn1 pairs at 4.02 Å and in 2/3 of the Mn2–Mn2 pairs at 4.02 Å. The spins form alternating (100) layers, 3.5 Å apart.", "This is the lowest state found from ten collinear starts. The list's distances and energies, per Mn, are from rougher runs with fewer k-points, on the structure relaxed from parallel spins. With the two compared states relaxed and with the full k-points, this state lies 101 meV per Mn below parallel spins. The list leaves out further states, from −96 up.", "By our own fit to the orders' energies, the Mn1–Mn1 pairs at 4.03 Å favour opposed spins, yet this order has 1/3 of them parallel. So a non-collinear order, which this search leaves out, may be lower.", "In its magnetic order, a distortion shifts atoms by up to 0.01 Å, which is averaged out in the structure that is given. Before that averaging, Mn1 has 4 Se (1 at 2.49, 2 at 2.51 and 1 at 2.54 Å); Mn2 has 4 Se (1 at 2.49, 2 at 2.51 and 1 at 2.54 Å).", "Without a U, the gap in r²SCAN of a compound with moments on an open d shell can be several times too narrow."]}}